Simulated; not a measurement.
{"film": "amorphous In–Zn oxide (In:Zn = 1:3)", "defect": "none", "method": "Plane-wave PAW DFT in VASP 6.6.1, with the potentials In_d, Ga_d_GW, Zn, O and H, at 450 eV, in a periodic amorphous cell of about 72 metal atoms, made self-consistent at the one k-point (¼, ¼, ¼). Each run begins with a rough one in PBEsol, which in a charged cell gives a BRMIX warning, as it starts from neutral atoms. Every run is a single point at a structure that r²SCAN relaxed in our DFT code, in a cell that a learned potential had quenched. r²SCAN and LAK are meta-GGAs, and HSE06 is a screened hybrid. A quadrupole coupling, as NMR sees it, is C_Q = eQV_zz/h, where V_zz is the largest principal value in size of the electric field gradient at the nucleus, with the atoms at rest and no spin. η is that tensor's asymmetry, from 0 to 1, and near 1 the sign of C_Q means little. Q is 2.85783 for ²H, −25.58 for ¹⁷O, 772 for ¹¹⁵In, 107 for ⁷¹Ga and 122 for ⁶⁷Zn, in mb (Pyykkö, Mol. Phys. 116, 1328, 2018), the last good to 8%. The cores are frozen, so their polarisation is left out. Semicore r²SCAN frees the s and p shells under the metals' d shells, with their _sv_GW potentials at 520 eV. In, Ga and Zn count as bonded to O within 2.65, 2.35 and 2.5 Å, and to H within 2.45, 2.2 and 2.25, and H to O within 1.3.", "film's_making": "The film is modelled by 7 cubic, periodic and stoichiometric cells of 153 atoms, with no surface and no hydrogen of their own. A learned potential cooled each from a melt, at 30 K/ps from 1,900 to 700 K, at no pressure. Most compositions were cooled more slowly, but those like this one then tend to crystallise. 3 more of this film's cells were dropped for beginning to crystallise. r²SCAN relaxed the cells to zero pressure, though a cube keeps a shear stress of about 1 GPa, and aged them: it put a vacancy (neutral, and +2) or a proton at each O, or a hydride beside each metal atom, relaxed, undid that and relaxed again, and kept any form that was over 0.04 eV lower with no O–O or metal–metal bond. A wider search can still find lower ones. A sputtered or ALD film isn't made so, and its structure may differ.", "known_errors": "Against PySCF's r²SCAN with all electrons in 11 small molecules, the gradients at In, Ga and Zn were on average 10 to 12% too small with the usual potentials, and 2 to 4% with semicore ones, which free the next s and p shells. With either they were about 4% too small at O, and 3% too large at H. In four cells of amorphous InGaZnO₄, semicore potentials raised In's by 10%, Ga's by 9% and Zn's by 4%. No value here is corrected for that. In five defects' cells with the usual potentials, a cutoff of 600 eV or four k-points moved an element's in r²SCAN by under 1% on average. No larger cell was tried, and no second code has repeated a film.", "lab_check": "Against seven measured couplings of Zn, Ga and O in crystalline oxides and hydroxides, r²SCAN's median miss was 20%, which misses our bar of 15%, LAK's 20% and HSE06's 18%. r²SCAN's were 20 to 26% too small at three Ga, 43% at the one Zn, and up to 17% too large at three O. With semicore potentials, which we tried afterwards, its median miss was 18%. We found none at In or H, or in a film.", "series": "Quadrupole couplings: perfect cells of amorphous In–Zn oxide (In:Zn = 1:3)", "cell": {"name": "cell 2", "atoms": "In18 Zn54 O81", "side_Å": 12.27, "film's_density_g/cm³": 6.03}, "¹¹⁵In": {"columns": "the atom (and its neighbours), its shortest and longest bonds in Å, C_Q in MHz in r²SCAN, LAK, HSE06 and semicore r²SCAN, and η in r²SCAN", "rows": ["0 (6 O) 2.13 2.38 121 119 129 136 0.51", "1 (6 O) 2.11 2.40 -199 -198 -210 -211 0.66", "2 (6 O) 2.14 2.40 135 134 141 158 0.77", "3 (6 O) 2.14 2.62 223 221 235 241 0.44", "4 (5 O) 2.00 2.25 -314 -311 -332 -331 0.32", "5 (5 O) 2.09 2.16 137 137 146 154 0.41", "6 (6 O) 2.10 2.31 157 156 166 181 0.86", "7 (5 O) 2.07 2.16 100 99 106 112 0.59", "8 (6 O) 2.11 2.38 229 228 239 236 0.61", "9 (5 O) 2.04 2.46 -214 -213 -228 -228 0.78", "10 (6 O) 2.13 2.32 126 125 131 137 0.58", "11 (5 O) 2.09 2.23 262 260 276 296 0.24", "12 (6 O) 2.16 2.23 -114 -112 -121 -126 0.64", "13 (5 O) 2.05 2.40 -166 -165 -175 -167 0.65", "14 (5 O) 2.07 2.39 302 298 320 339 0.21", "15 (5 O) 2.12 2.29 271 269 285 301 0.53", "16 (5 O) 2.09 2.32 -224 -223 -240 -253 0.13", "17 (5 O) 2.07 2.17 -141 -140 -150 -161 0.65"], "mean_size_of_C_Q_MHz": {"all": {"r²SCAN": 191, "LAK": 189, "HSE06": 202, "semicore r²SCAN": 209}, "the 10 with 5 O": {"r²SCAN": 213, "LAK": 211, "HSE06": 226, "semicore r²SCAN": 234}, "the 8 with 6 O": {"r²SCAN": 163, "LAK": 162, "HSE06": 171, "semicore r²SCAN": 178}}}, "⁶⁷Zn": {"columns": "the atom (and its neighbours), its shortest and longest bonds in Å, C_Q in MHz in r²SCAN, LAK, HSE06 and semicore r²SCAN, and η in r²SCAN", "rows": ["18 (4 O) 1.97 2.01 12.1 12.4 12.3 12.5 0.41", "19 (4 O) 1.98 2.03 16.4 16.8 16.8 17.1 0.56", "20 (4 O) 1.90 2.04 18.4 18.7 18.8 18.6 0.83", "21 (5 O) 1.97 2.29 28.7 29.3 29.0 30.2 0.91", "22 (4 O) 1.90 2.10 -27.3 -27.6 -28.5 -27.9 0.35", "23 (5 O) 1.96 2.29 -16.8 -17.3 -17.8 -17.1 0.34", "24 (5 O) 2.02 2.36 15.5 16.0 15.7 16.5 0.74", "25 (4 O) 1.93 2.07 22.1 22.5 22.7 22.4 0.40", "26 (5 O) 1.95 2.43 27.2 27.9 27.5 28.6 0.76", "27 (4 O) 1.89 2.19 28.6 29.1 29.0 29.3 0.59", "28 (5 O) 2.01 2.15 26.9 27.7 27.1 27.8 0.13", "29 (5 O) 1.94 2.15 -14.3 -14.6 -14.6 -14.9 0.71", "30 (4 O) 1.92 2.05 20.7 21.1 21.1 20.9 0.74", "31 (4 O) 1.95 2.05 19.3 19.7 19.6 20.3 0.85", "32 (4 O) 1.94 2.02 13.8 14.0 14.1 14.9 0.81", "33 (5 O) 2.01 2.15 20.7 21.3 20.8 21.3 0.65", "34 (4 O) 1.92 2.04 -19.9 -20.1 -20.7 -20.0 0.87", "35 (4 O) 1.87 2.10 -26.3 -26.5 -27.6 -27.0 0.85", "36 (4 O) 1.93 2.12 25.4 26.1 25.7 26.4 0.43", "37 (4 O) 1.95 2.00 -12.6 -12.8 -13.1 -13.3 0.26", "38 (4 O) 1.89 2.07 -18.3 -18.6 -19.1 -18.5 0.74", "39 (4 O) 1.95 2.08 15.5 15.9 16.0 15.7 0.80", "40 (5 O) 1.95 2.45 -21.8 -22.3 -22.8 -22.3 0.19", "41 (5 O) 1.94 2.22 -10.6 -10.9 -11.0 -10.6 0.48", "42 (4 O) 1.90 2.08 -27.8 -28.2 -29.4 -29.2 0.13", "43 (4 O) 1.93 2.08 -21.0 -21.3 -21.9 -22.5 0.90", "44 (4 O) 1.89 2.03 17.9 18.4 18.4 18.4 0.67", "45 (4 O) 1.98 2.05 -13.8 -14.1 -14.3 -14.7 0.26", "46 (4 O) 1.95 2.02 -11.7 -12.0 -12.1 -11.9 0.73", "47 (4 O) 1.93 2.05 18.4 18.7 18.8 19.1 0.76", "48 (5 O) 1.97 2.44 10.2 10.4 10.3 10.4 0.23", "49 (4 O) 1.92 2.07 -18.5 -18.8 -19.2 -19.4 0.34", "50 (5 O) 1.96 2.45 17.4 17.9 18.1 17.7 0.74", "51 (4 O) 1.97 2.08 13.7 14.0 14.2 15.0 0.82", "52 (4 O) 1.93 2.06 12.7 12.9 12.9 13.6 0.73", "53 (4 O) 1.92 2.05 -16.2 -16.4 -16.5 -16.3 0.88", "54 (4 O) 1.95 2.06 22.6 23.0 23.1 23.4 0.74", "55 (4 O) 1.93 1.98 -12.7 -12.8 -13.3 -12.3 0.74", "56 (4 O) 1.95 2.02 -14.6 -14.9 -15.3 -15.3 0.82", "57 (5 O) 1.98 2.40 19.1 19.6 19.3 19.9 0.46", "58 (4 O) 1.94 2.04 14.9 15.2 15.3 15.0 0.50", "59 (4 O) 1.99 2.01 -12.5 -12.8 -12.9 -13.8 0.45", "60 (5 O) 2.00 2.16 18.6 19.1 18.7 19.3 0.18", "61 (4 O) 1.93 1.98 8.1 8.2 8.4 8.8 0.39", "62 (4 O) 1.94 2.06 -17.0 -17.3 -17.6 -17.8 0.57", "63 (4 O) 1.89 2.08 -24.9 -25.2 -26.1 -26.2 0.12", "64 (4 O) 1.89 2.04 -22.5 -22.9 -23.6 -23.2 0.82", "65 (5 O) 1.97 2.22 20.9 21.3 20.9 22.5 0.64", "66 (3 O) 1.89 1.94 45.8 46.7 46.3 47.1 0.45", "67 (5 O) 1.96 2.39 21.0 21.5 21.2 21.6 0.65", "68 (4 O) 1.91 2.05 -19.2 -19.5 -20.1 -20.2 0.63", "69 (4 O) 1.89 2.11 27.6 27.9 28.1 27.7 0.85", "70 (4 O) 1.90 2.04 18.1 18.5 18.5 17.9 0.67", "71 (4 O) 1.93 2.34 44.8 45.8 45.2 46.8 0.37"], "mean_size_of_C_Q_MHz": {"all": {"r²SCAN": 19.7, "LAK": 20.1, "HSE06": 20.2, "semicore r²SCAN": 20.4}, "the 38 with 4 O": {"r²SCAN": 19.1, "LAK": 19.5, "HSE06": 19.8, "semicore r²SCAN": 19.8}, "the 15 with 5 O": {"r²SCAN": 19.3, "LAK": 19.8, "HSE06": 19.6, "semicore r²SCAN": 20.1}}}, "¹⁷O": {"columns": "the atom (and its neighbours), its shortest and longest bonds in Å, C_Q in MHz in r²SCAN, LAK, HSE06 and semicore r²SCAN, and η in r²SCAN", "rows": ["72 (In2Zn2) 1.97 2.21 2.55 2.43 -2.66 2.53 0.93", "73 (InZn4) 1.98 2.45 3.36 3.26 3.48 3.35 0.67", "74 (InZn3) 1.99 2.11 1.54 1.44 1.63 1.54 0.55", "75 (InZn3) 1.95 2.15 2.88 2.71 2.98 2.87 0.75", "76 (Zn4) 1.98 2.01 1.77 1.79 1.76 1.76 0.15", "77 (In3Zn) 1.98 2.31 1.61 1.55 1.62 1.60 0.90", "78 (InZn3) 1.94 2.20 1.59 1.53 1.67 1.59 0.79", "79 (In2Zn2) 1.92 2.17 -2.09 -1.95 -2.25 -2.07 0.01", "80 (InZn4) 2.04 2.45 -3.01 -2.84 -3.24 -3.01 0.65", "81 (InZn2) 1.88 2.12 3.51 3.30 3.66 3.49 0.42", "82 (InZn3) 1.96 2.32 -2.16 -2.00 -2.22 -2.14 0.78", "83 (InZn3) 1.89 2.21 3.39 3.20 3.54 3.38 0.75", "84 (In2Zn) 1.94 2.19 2.85 2.70 3.04 2.84 0.71", "85 (InZn3) 1.90 2.22 3.33 3.14 3.47 3.31 0.61", "86 (Zn4) 1.93 2.18 -1.76 -1.65 -1.83 -1.75 0.48", "87 (Zn4) 1.89 2.08 -1.87 -1.81 -1.93 -1.86 0.70", "88 (InZn3) 1.97 2.07 -2.66 -2.48 -2.86 -2.65 0.37", "89 (InZn3) 1.92 2.16 -1.00 -0.90 -1.10 -1.00 0.81", "90 (In3Zn) 1.92 2.38 -1.53 -1.40 -1.70 -1.54 0.32", "91 (Zn4) 1.94 2.15 -1.79 -1.70 -1.83 -1.79 0.49", "92 (In2Zn) 1.93 2.14 4.67 4.33 4.94 4.66 0.26", "93 (In2Zn2) 2.01 2.14 -2.22 -2.17 -2.29 -2.21 0.85", "94 (InZn4) 1.96 2.44 -1.90 -1.77 -2.06 -1.90 0.63", "95 (InZn3) 1.95 2.14 -2.01 -1.93 -2.09 -2.00 0.92", "96 (In2Zn) 1.94 2.16 4.49 4.24 4.72 4.48 0.55", "97 (Zn4) 1.95 1.97 3.53 3.45 3.62 3.50 0.62", "98 (InZn3) 1.89 2.22 1.71 1.65 1.79 1.70 0.61", "99 (In2Zn2) 2.04 2.21 -2.80 -2.66 -2.91 -2.78 0.90", "100 (InZn4) 2.00 2.22 0.67 0.70 0.67 0.67 0.53", "101 (In2Zn2) 1.98 2.18 3.23 3.10 3.37 3.21 0.60", "102 (InZn3) 1.94 2.40 1.26 -1.22 1.31 1.27 0.99", "103 (Zn4) 1.90 2.06 1.49 1.35 1.58 1.49 0.81", "104 (In2Zn2) 1.98 2.21 1.43 1.35 1.53 1.43 0.67", "105 (Zn4) 1.94 2.07 -3.55 -3.46 -3.64 -3.53 0.28", "106 (InZn3) 1.93 2.11 2.42 -2.26 2.60 2.43 0.92", "107 (In2Zn3) 2.00 2.39 -2.44 -2.35 -2.48 -2.42 0.81", "108 (Zn4) 1.87 2.40 1.76 1.65 1.87 1.76 0.50", "109 (In2Zn2) 1.97 2.25 2.01 1.99 2.04 1.99 0.71", "110 (InZn3) 1.90 2.13 1.77 1.72 1.76 1.76 0.60", "111 (In2Zn2) 1.92 2.24 1.92 1.88 1.91 1.90 0.76", "112 (InZn3) 1.93 2.17 -3.22 -3.01 -3.46 -3.22 0.90", "113 (In2Zn2) 1.94 2.18 2.31 2.19 2.46 2.31 0.16", "114 (In2Zn2) 2.07 2.15 3.59 3.41 3.76 3.57 0.47", "115 (InZn3) 1.98 2.13 -1.46 -1.34 -1.66 -1.47 0.37", "116 (InZn3) 1.99 2.38 1.64 1.59 1.65 1.62 0.79", "117 (Zn4) 1.93 2.04 -2.00 -1.90 -2.03 -1.99 0.45", "118 (InZn3) 2.00 2.20 4.43 4.23 4.59 4.41 0.13", "119 (InZn4) 1.98 2.40 2.25 2.16 2.30 2.23 0.41", "120 (In2Zn2) 1.98 2.20 1.35 1.30 1.40 1.34 0.71", "121 (InZn4) 1.98 2.29 -1.64 -1.58 -1.75 -1.64 0.71", "122 (In2Zn2) 1.94 2.40 -1.41 -1.37 -1.41 -1.39 0.94", "123 (In3Zn) 1.98 2.19 -1.40 -1.28 -1.54 -1.40 0.79", "124 (In2Zn2) 1.93 2.16 -1.58 -1.55 -1.53 -1.55 0.77", "125 (In2Zn2) 1.90 2.19 2.54 2.45 2.57 2.52 0.65", "126 (In3Zn) 1.96 2.62 1.58 1.46 1.68 1.57 0.69", "127 (In2Zn2) 2.07 2.24 -1.90 -1.70 -2.14 -1.90 0.86", "128 (InZn3) 1.96 2.14 -1.35 -1.34 -1.38 -1.35 0.81", "129 (Zn4) 1.93 2.39 -1.30 -1.18 -1.34 -1.28 0.85", "130 (InZn3) 1.95 2.05 -1.63 -1.49 -1.83 -1.61 0.57", "131 (InZn3) 1.96 2.10 3.43 3.23 3.60 3.41 0.78", "132 (In2Zn2) 1.99 2.46 1.64 1.62 1.67 1.64 0.78", "133 (InZn4) 2.00 2.34 2.41 2.40 2.41 2.38 0.47", "134 (InZn3) 1.98 2.20 -4.43 -4.22 -4.63 -4.39 0.24", "135 (InZn3) 1.93 2.16 -1.80 -1.70 -1.91 -1.79 0.72", "136 (InZn2) 1.89 2.10 4.88 4.61 5.06 4.86 0.41", "137 (InZn3) 1.95 2.09 -1.74 -1.58 -1.93 -1.74 0.75", "138 (Zn4) 1.94 2.22 3.01 2.85 3.13 3.00 0.37", "139 (Zn4) 1.93 2.01 2.15 2.03 2.23 2.16 0.64", "140 (Zn4) 1.98 2.10 5.19 4.89 5.36 5.16 0.07", "141 (InZn3) 1.95 2.22 1.53 1.42 1.62 1.52 0.84", "142 (InZn3) 1.91 2.15 -1.58 1.54 -1.63 -1.57 0.90", "143 (InZn3) 1.95 2.25 -1.27 -1.16 -1.41 -1.28 0.83", "144 (InZn3) 1.92 2.14 -2.31 -2.24 -2.40 -2.29 0.24", "145 (In3Zn) 1.99 2.38 1.55 1.44 1.61 1.52 0.85", "146 (In2Zn2) 2.08 2.12 3.42 3.22 3.58 3.42 0.20", "147 (InZn3) 1.95 2.21 -2.16 -2.04 -2.32 -2.15 0.70", "148 (Zn4) 1.91 2.00 -1.23 -1.15 -1.29 -1.21 0.86", "149 (InZn3) 2.00 2.17 3.00 2.92 3.04 2.98 0.48", "150 (Zn4) 1.89 2.05 3.33 3.15 3.45 3.32 0.25", "151 (InZn3) 1.96 2.12 3.06 2.91 3.19 3.05 0.35", "152 (In2Zn3) 2.06 2.23 -1.51 -1.49 -1.43 -1.48 0.76"], "mean_size_of_C_Q_MHz": {"all": {"r²SCAN": 2.33, "LAK": 2.21, "HSE06": 2.43, "semicore r²SCAN": 2.32}, "the 5 with 3 metals": {"r²SCAN": 4.08, "LAK": 3.84, "HSE06": 4.28, "semicore r²SCAN": 4.07}, "the 67 with 4 metals": {"r²SCAN": 2.23, "LAK": 2.11, "HSE06": 2.33, "semicore r²SCAN": 2.22}, "the 9 with 5 metals": {"r²SCAN": 2.13, "LAK": 2.06, "HSE06": 2.2, "semicore r²SCAN": 2.12}}}, "run_times": ["r²SCAN ground state, with core levels and field gradients, in VASP (153 atoms): 330 s on 16 vCPUs (Intel Xeon).", "LAK ground state, with core levels and field gradients, in VASP (153 atoms): 454 s on 16 vCPUs (Intel Xeon).", "HSE06 ground state, with core levels and field gradients, in VASP (153 atoms): 1,700 s on 16 vCPUs (AMD EPYC).", "semicore r²SCAN ground state, with core levels and field gradients, in VASP (153 atoms): 2,400 s on 16 vCPUs (AMD EPYC)."]}